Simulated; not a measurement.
{"formula": "Ga2NpF6", "space_group": "P-3m1", "property": "magnetic ordering temperature, exchange couplings and magnons", "method": {"name": "r²SCAN+rVV10 fit to collinear orders' energies, with a classical Monte Carlo", "program": "The DFT code and UppASD 6.0.2", "known_error": "Our tests had too few crystals with such spins to give its error."}, "notes": ["The couplings are from the energies of collinear orders, with the relaxed crystal held. 12 runs were made, in cells of up to 36 atoms. The k-meshes have 16 to 36 points.", "The Curie–Weiss temperature is much rougher than an ordering temperature, and can have the wrong sign where couplings compete.", "With the same couplings, quantum spins S would have mean-field and Curie–Weiss temperatures (S + 1)/S times as large as these classical ones.", "The remaining notes are on the crystal's structure and ground state.", "A partly filled 5f shell has several states in r²SCAN, and a calculation can end in one that is up to 0.1 eV per atom above the lowest, with another gap and another ranking of the magnetic orders.", "The ground state's moments on neptunium are the spins alone, without the orbital moments that spin–orbit coupling brings. The real moments on neptunium, and their order, may be quite different, or they may vanish.", "r²SCAN puts the filled 5f levels of neptunium too high and the empty ones too low, so the real gap may be much wider than r²SCAN's, as it was by 1.5 to 2 eV in our tests of three dioxides. Spin–orbit coupling, which is left out, splits the 5f bands of neptunium, and may change the band gap markedly.", "r²SCAN+rVV10 can choose the wrong magnetic order, or give one to a crystal that really has none."], "values": {"neel_temperature_K": null}, "structure": {"cell": {"a": 5.827, "c": 6.071}, "sites": [["Ga", "2d", "1/3", "2/3", 0.4324], ["Np", "1a", 0, 0, 0], ["F", "6i", 0.1744, 0.8256, 0.2101]], "relaxed_in": "r²SCAN+rVV10", "starting_structure": "a calculated one from the Alexandria database"}, "ground_state": {"method": "r²SCAN+rVV10", "program": "dft", "energy_above_hull_meV_per_atom": 288, "magnetic_order": "antiferromagnetic"}, "notes_on_the_results": {"notes": ["Because of the f moments of Np, none of the figures below is given as a value.", "They are fitted to E = −Σ J e·e over pairs of unit vectors, so a positive J favours parallel spins. There are 3 couplings, out to 8.4 Å, which take in those of longer bonds. Of the couplings, 1 is too small to tell from none, and taken as none. The fit misses the energies by 0.01 meV per spin, where those energies span 0.19 meV per spin. The spins are Np 3.0 μB, by the orders' net moments. Spin–orbit coupling is left out, and the functional describes the f moments of Np badly, so what follows may be far from the truth.", "The chief couplings in meV, each with the first atom's number of such neighbours and how their spins lie: Np–Np +0.04 (6 at 5.83 Å, parallel), −0.02 (2 at 6.07 Å, opposed).", "All of one atom's couplings add up to: Np +0.27 meV. In such a sum each counts as positive where it favours this order. In the model, parallel spins lie 0.03 meV per spin above this order, with the structure held.", "In the model this order is stable against every small turn, so no spiral, canting or other order lies lower.", "In a classical Monte Carlo (UppASD) it orders at 0.74 K, against 1.0 K in mean field. The Curie–Weiss temperature is +0.78 K for these classical spins.", "Magnons, by UppASD's linear spin-wave theory without anisotropy: their band is 0.26 meV wide, and long waves travel at 0.04 km/s in the fastest direction and 0.02 in the slowest."]}, "run_times": {"this_property": ["r²SCAN+rVV10 single point, 2 runs (18 atoms, 36 k-points, spin-polarised): 25 to 33 s each on 4 vCPUs (Intel Xeon).", "r²SCAN+rVV10 single point, 10 runs (spin-polarised): from 22 s (18 atoms, 36 k-points) to 85 s (36 atoms, 18 k-points) on 16 vCPUs (Intel Xeon), summing to 8.9 min.", "UppASD, classical Heisenberg Monte Carlo temperature scan with the model's ground state and spin waves (2 spins and 8 couplings per cell, supercells of some thousands of spins): 16 s on 16 vCPUs (AMD EPYC).", "Together these used 2.5 vCPU-hours."]}}